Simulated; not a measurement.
{"formula": "B6O", "space_group": "R-3m", "property": "Seebeck coefficient against doping and temperature", "of": {"carriers": "electrons"}, "method": {"name": "Boltzmann equation at a constant relaxation time, on HSE06's bands with spin–orbit coupling, as our own script fitted them to its levels and r²SCAN's", "program": "The DFT code and BoltzTraP2 26.3.1"}, "notes": ["BoltzTraP2 interpolated the bands from 228 k-points that symmetry leaves distinct, and misses further points near the edges by about 1 meV.", "Each mass is that of one parabolic band with as many electrons and the same conductivity or Seebeck coefficient.", "The values without an axis are for grains of all orientations side by side.", "While one sign of carrier conducts, the coefficient depends on how the relaxation time changes with energy, and not on its length. The second set of values has scattering in proportion to the density of states, which in doped crystals missed measurements by more, nearly always falling short, and sometimes had the wrong sign.", "The highest power factor is sought among the dopings of 10¹⁷ to 10²¹ per cm³ that give the coefficient the carriers' own sign, and leave the Fermi level within 0.5 eV of the gap.", "Doping only moves the Fermi level in the static crystal's bands, which is crude at 10²¹ per cm³. Phonon drag and polarons are left out, and whether the crystal can be so doped or so heated isn't calculated.", "The remaining notes are on the crystal's structure and ground state.", "The gap in r²SCAN is typically 20 to 30% too narrow, by our tests."], "caution": "Some of these results are doubtful; see the notes after them.", "values": {"net_doping_per_cm3": [1e+18, 1e+19, 1e+20, 1e+21], "seebeck_coefficient_microvolt_per_K": {"300 K": [-350, -166, -46, null], "600 K": [-440, -247, -89, null], "900 K": [-493, -298, -124, null]}, "seebeck_coefficient_with_scattering_by_density_of_states_microvolt_per_K": {"300 K": [-302, -127, -28, null], "600 K": [-392, -202, -58, null], "900 K": [-444, -251, -87, null]}, "seebeck_coefficient_by_axis_microvolt_per_K": {"a": {"300 K": [-350, -166, -46, null], "600 K": [-440, -247, -89, null], "900 K": [-493, -298, -124, null]}, "c": {"300 K": [-350, -166, -46, null], "600 K": [-440, -247, -89, null], "900 K": [-493, -298, -124, null]}}, "conductivity_over_relaxation_time_1e18_per_ohm_m_s": {"300 K": [0.085, 0.85, 8.0, null], "600 K": [0.084, 0.83, 8.0, null], "900 K": [0.082, 0.81, 7.8, null]}, "conductivity_over_relaxation_time_by_axis_1e18_per_ohm_m_s": {"a": {"300 K": [0.078, 0.77, 7.3, null], "600 K": [0.076, 0.75, 7.2, null], "900 K": [0.074, 0.74, 7.1, null]}, "c": {"300 K": [0.1, 1.0, 9.5, null], "600 K": [0.099, 0.98, 9.4, null], "900 K": [0.097, 0.96, 9.3, null]}}, "fermi_level_above_the_conduction_band_bottom_eV": {"300 K": [-0.04, 0.04, 0.23, null], "600 K": [-0.13, 0.0, 0.22, null], "900 K": [-0.25, -0.06, 0.2, null]}, "conductivity_mass_in_electron_masses": {"300 K": [0.33, 0.33, 0.35, null], "600 K": [0.34, 0.34, 0.35, null], "900 K": [0.34, 0.35, 0.36, null]}, "seebeck_mass_in_electron_masses": {"300 K": [0.33, 0.33, 0.33, null], "600 K": [0.33, 0.33, 0.34, null], "900 K": [0.33, 0.33, 0.34, null]}, "highest_power_factor_over_relaxation_time_1e10_W_per_m_K2_s": {"300 K": 2.4, "600 K": 6.7, "900 K": 12}, "doping_at_that_power_factor_per_cm3": {"300 K": 2e+19, "600 K": 5e+19, "900 K": 9e+19}, "seebeck_coefficient_at_that_power_factor_microvolt_per_K": {"300 K": -134, "600 K": -133, "900 K": -134}, "gap_of_these_bands_eV": 2.81}, "structure": {"cell": {"a": 5.372, "c": 12.28}, "sites": [["B", "18h", 0.1105, 0.8895, 0.3875], ["B", "18h", 0.1581, 0.8419, 0.1404], ["O", "6c", 0, 0, 0.1218]], "relaxed_in": "r²SCAN", "starting_structure": "a measured one from the Crystallography Open Database"}, "ground_state": {"method": "r²SCAN", "program": "dft", "energy_above_hull_meV_per_atom": 0, "magnetic_order": "none"}, "notes_on_the_results": {"notes": ["The bands are r²SCAN's, corrected by a fit to HSE06's own levels at 61 k-points. Near the edges the fit misses a point that is left out of it by about 3 meV, on average.", "The bands have a gap of 2.81 eV, against a gap of 2.13 eV in r²SCAN with spin–orbit coupling.", "Within 0.3 eV of their bottom, the conduction bands have minima at the zone-boundary point k = (0, 0, 1.5) (one valley). Here k is in the reciprocal axes of the conventional cell. Valleys with a barrier of under 15 meV between them count as one.", "A null Seebeck coefficient at one doping is where the Fermi level would lie over 0.5 eV beyond the gap, which wasn't calculated."], "on_the_method": {"known_error": "In our only tests with gaps over 1 eV in r²SCAN, on three oxides and TiCoSb, whose gaps reach 2.2 eV, it fell short of all 14 measured coefficients, typically by a third."}}, "run_times": {"this_property": ["r²SCAN+SOC single point with band energies, 4 runs (14 atoms, 108 k-points): from 6 s (bands at 49 k-points) to 13 s (bands at 159 k-points) on 16 vCPUs (AMD EPYC), summing to 36 s.", "Gaussian-process model of a hybrid's correction to the bands, 3 runs: 1 to 2 s each on 4 vCPUs, summing to 5 s.", "HSE06+SOC single point with band energies, 2 runs (14 atoms, 4×4×4 k-mesh, light settings): 53 s (bands at 28 k-points) and 54 s (bands at 20 k-points) on 16 vCPUs (AMD EPYC).", "BoltzTraP2, band interpolation and Boltzmann transport (14 atoms, 3 bands, 228 irreducible k-points): 4 s on 4 vCPUs (Intel Xeon).", "BoltzTraP2, band interpolation and search for valleys (14 atoms, 3 bands, 228 irreducible k-points): 2 s on 4 vCPUs (Intel Xeon).", "Together these used 39 vCPU-minutes."]}}